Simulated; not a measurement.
{"formula": "Be3Mn4Si3O12Te", "space_group": "P-43n", "property": "a calculation that gave no result", "of": {"calculation": "magnetocrystalline anisotropy", "settings": {"functional": "r2SCAN", "self-consistent": false}}, "method": {"name": "magnetocrystalline anisotropy, for the crystal as relaxed in r²SCAN+U (U = 1.7 eV on Mn)", "program": "dft"}, "notes": ["The remaining notes are on the crystal's structure and ground state.", "In our tests on oxides, the gap in r²SCAN with a U missed measured ones by 0.5 eV on average, and was about as often too wide as too narrow.", "With spin–orbit coupling a gap in r²SCAN+U is usually too narrow, so it needn't be nearer the real one than the gap without.", "r²SCAN+U can choose the wrong magnetic order, or give one to a crystal that really has none."], "caution": "The crystal's structure or ground state is in some doubt; see the notes after the results.", "structure": {"cell": {"a": 8.435}, "sites": [["Be", "6c", 0.25, 0.5, 0], ["Mn", "8e", 0.188, 0.188, 0.188], ["Si", "6d", 0.25, 0, 0.5], ["O", "24i", 0.0737, 0.356, 0.6443], ["Te", "2a", 0, 0, 0]], "relaxed_in": "r²SCAN+U (U = 1.7 eV on Mn)", "starting_structure": "a calculated one from the Materials Project"}, "ground_state": {"method": "r²SCAN+U", "program": "dft", "energy_above_hull_meV_per_atom": 0, "magnetic_order": "antiferromagnetic"}, "notes_on_the_results": {"notes": ["The anisotropy is not settled, since the spins' response to spin–orbit coupling comes out unstable. An unstable response may be the method's fault, or the calculated collinear order may be no minimum.", "The remaining notes are on the crystal's structure and ground state.", "The ground state's band edges weren't searched for again with spin–orbit coupling, so its gap with that may be too wide."]}, "run_times": {"this_calculation": ["r²SCAN single point with force-theorem magnetic anisotropy, stopped by an error, 3 runs (46 atoms, 3×3×3 k-mesh, spin-polarised): 2.6 to 4.2 min each on 16 vCPUs (AMD EPYC), summing to 10 min."]}}